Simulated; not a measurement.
{"formula": "BaAuGa2", "space_group": "Cmcm", "property": "plasma frequency and Fermi velocity", "method": {"name": "r²SCAN", "program": "The DFT code and BoltzTraP2 26.3.1", "known_error": "In our tests on 28 metals, its plasma frequencies missed the measured ones by 13% in the median and were mostly too high, most of all in the magnets Fe and FeSn, at 1.7 and 2.6 times the measured."}, "notes": ["BoltzTraP2 interpolated the bands from 1225 irreducible k-points. The sums over the Fermi surface are at 300 K, without spin–orbit coupling. The plasma frequency is Drude's, unscreened. All electrons are taken to have one mean free path λ, which isn't calculated. Correlations that make electrons heavier are left out."], "values": {"plasma_frequency_eV": 4.3, "rms_fermi_velocity_1e5_m_per_s": 6.68, "resistivity_times_mean_free_path_1e-16_ohm_m2": 18.6, "lowest_plasma_frequency_eV": 3.37, "highest_plasma_frequency_eV": 4.96, "resistivity_times_mean_free_path_along_best_axis_1e-16_ohm_m2": 14.6, "resistivity_times_mean_free_path_along_worst_axis_1e-16_ohm_m2": 26.6}, "structure": {"cell": {"a": 4.357, "b": 12.469, "c": 7.314}, "sites": [["Ba", "4c", 0, 0.0528, 0.25], ["Au", "4c", 0, 0.7767, 0.25], ["Ga", "8f", 0, 0.3305, 0.0629]], "relaxed_in": "r²SCAN", "starting_structure": "a calculated one from the Alexandria database"}, "ground_state": {"method": "r²SCAN", "program": "dft", "energy_above_hull_meV_per_atom": 65, "magnetic_order": "none"}, "notes_on_the_results": {"notes": ["The plasma frequency is 4.96 eV along a, 4.41 along c and 3.37 along b, with a root mean square of 4.30. On their own k-mesh, these sums have 0.39 states per eV and atom at the Fermi level.", "The resistivity times λ is 14.6 × 10⁻¹⁶ Ω m² along a, 18.2 along c and 26.6 along b, with a harmonic mean of 18.6."]}, "run_times": {"this_property": ["r²SCAN single point with band energies (8 atoms, 240 k-points, bands at 83 k-points): 22 s on 4 vCPUs (AMD EPYC).", "r²SCAN single point with band energies, 6 runs (8 atoms, 240 k-points): from 12 s (bands at 192 k-points) to 24 s (bands at 1,225 k-points) on 16 vCPUs (AMD EPYC), summing to 97 s.", "BoltzTraP2, band interpolation and Boltzmann transport, 4 runs (8 atoms, 5 bands): from 6 s (83 irreducible k-points) to 17 s (1,225 irreducible k-points) on 4 vCPUs (AMD EPYC), summing to 39 s.", "Together these used 30 vCPU-minutes."]}}